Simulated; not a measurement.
{"formula": "MgInSi", "space_group": "P2_1/m", "property": "electric field gradients and quadrupole couplings", "method": {"name": "r²SCAN", "program": "dft", "known_error": "In our tests on 74 crystals, 83 quadrupole couplings of various elements lay typically 10% from the measured ones, and within 25% four times in five, though small ones can be far off."}, "notes": ["The gradients are for atoms at rest. Vzz is the tensor's principal value of largest size. A coupling is the size of eQVzz/h, for the isotope's tabulated quadrupole moment Q (Stone, IAEA, INDC(NDS)-0833, 2021).", "Spin–orbit coupling is left out, which can move the gradients at and beside In. In our tests it moved some heavy elements' by next to nothing, and Bi's in Bi₂Se₃ by over half."], "caution": "Some of these results are doubtful; see the notes after them.", "values": {"sites": {"Mg": {"Vzz_1e21_V_per_m2": 0.66, "asymmetry": 0.9, "isotope": "25Mg", "quadrupole_coupling_size_MHz": 3.15, "highest_NQR_line_MHz": 0.848}, "In": {"Vzz_1e21_V_per_m2": -15.0, "asymmetry": 0.34, "Vzz_axis": "towards a neighbouring Si", "isotope": "115In", "quadrupole_coupling_size_MHz": 280, "highest_NQR_line_MHz": 46.2}, "Si": {"Vzz_1e21_V_per_m2": -1.52, "asymmetry": 0.17}}}, "structure": {"cell": {"a": 5.261, "b": 3.689, "c": 6.979, "beta": 103.39}, "sites": [["Mg", "2e", 0.1692, 0.25, 0.1853], ["In", "2e", 0.7427, 0.25, 0.4624], ["Si", "2e", 0.6355, 0.25, 0.0644]], "relaxed_in": "r²SCAN", "starting_structure": "a calculated one from the Alexandria database"}, "ground_state": {"method": "r²SCAN", "program": "dft", "energy_above_hull_meV_per_atom": 81, "magnetic_order": "none"}, "notes_on_the_results": {"notes": ["By Löwdin's projections, In's p orbital along the axis of Vzz holds 0.89 electrons, and the two across it 0.68 each on average. These counts move charge from anions to cations, so they compare only between sites with like neighbours, and to about 0.03 electron. In our tests such counts followed large changes of a gradient, but not always those of about 10%.", "At Mg and Si, a coarser mesh of k-points may change the gradient by up to a quarter, or by 0.04 × 10²¹ V/m² where it is small.", "Where the asymmetry is near 1, Vzz's sign and axis say little."]}, "run_times": {"this_property": ["r²SCAN single point with electric field gradients, 2 runs (6 atoms): 9 s (1,386 k-points) and 16 s (2,880 k-points) on 16 vCPUs (AMD EPYC).", "r²SCAN single point (6 atoms, 672 k-points): 16 s on 4 vCPUs (AMD EPYC).", "Together these used 7.7 vCPU-minutes."]}}